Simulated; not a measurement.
{"material": "Hg₀.₃₁₂₅Zn₀.₅₆₂₅Cd₀.₁₂₅S/Al₀.₂₅Ga₀.₇₅As₀.₄₃₇₅P₀.₅Sb₀.₀₆₂₅ on Ge(110)", "family": "junctions between semiconductors of different families", "design": {"substrate": "Ge", "face": "110", "first": "Hg0.3125Zn0.5625Cd0.125S", "second": "Al0.25Ga0.75As0.4375P0.5Sb0.0625"}, "junction": "Hg₀.₃₁₂₅Zn₀.₅₆₂₅Cd₀.₁₂₅S/Al₀.₂₅Ga₀.₇₅As₀.₄₃₇₅P₀.₅Sb₀.₀₆₂₅ on Ge(110)", "substrate": "Ge", "face": "110", "method": "VASP. Each layer is strained to the substrate's lattice and relaxed in r²SCAN+rVV10. Its band edges are HSE06's, plus the shift that spin–orbit coupling gives the valence edge in r²SCAN. A superlattice of the two, relaxed in r²SCAN, lines them up. An alloy's conduction edge is the centre of its lowest unfolded valley. Its valence edge comes from the centre of its cell's three top levels, split again by the standard three-band formula, with its parents' calculated splitting under this strain and the cell's own strength of spin–orbit coupling.", "check_against_measurements": {"summary": "Against 14 measured junctions between families, the barrier for holes missed by 0.38 eV on average and by up to 0.75. Ten have germanium or its tin alloy as one side, six of them from one laboratory, and all ten steps came out too large in size. Only two join a III–V to a II–VI, and both came out about 0.2 eV too small. The other two, with silicon and copper chloride, came out 0.6 eV too small, and silicon-rich layers were left out of these rules after that was seen. Ten were measured on (001), where the offset depends on the interface's make-up, and all were calculated on (110). Barriers for electrons missed by 0.34 on average, their changes were no better than predicting none, and the gaps weren't scored.", "properties": {"barrier for holes": {"bar": "missed, with values 0.38 eV off on average against a bar of 0.34, though its error in a change is 0.17 where predicting no change has 0.49", "least_change_taken_as_resolved": "0.65 eV"}}, "failed": {"barrier for electrons": "an error in a change of 0.34 eV, against a bar of 0.17 and 0.33 for predicting no change"}}, "limits": "The atoms are at rest and the interfaces abrupt. Each layer is taken as coherent and uniform, whether or not it could be grown so. This method's gaps are mostly too small, by up to about 0.3 eV in cubic III–V compounds, 0.5 in cubic II–VI ones and 0.9 in ZnO, so it can close a narrow gap that is really open. Real interfaces between families mix and dope each other, which is left out. Against the centre of the top levels in cells of 256 atoms, in r²SCAN without spin–orbit coupling, an alloy's valence edge was mostly within 0.04 eV, but up to 0.12 too low in alloys of very unlike anions, whose highest, partly localised level lay up to 0.18 above it. The small cell also mixes the valleys, so the conduction edge can lie 0.3 eV above the cell's lowest level, and is then uncertain by about 0.1.", "definition": "A barrier is the step in energy that a carrier meets in passing from the first layer into the second, as the mean of the superlattice's two interfaces. For electrons it is the second layer's conduction edge less the first's, and for holes the first layer's valence edge less the second's.", "barriers_eV": {"HSE06": {"electrons": 0.936, "holes": -0.943}, "HSE06 with spin–orbit coupling": {"electrons": 0.936, "holes": -0.993}}, "alignment_as_calculated": "of type II, with electrons in the first layer and holes in the second, whose edges lie 0.90 eV apart", "first_layer": {"material": "Hg0.3125Zn0.5625Cd0.125S", "cell": "one special quasirandom structure of 32 atoms", "unstrained_a_by_Vegards_law_A": 5.601, "mean_strain_in_plane_percent": 0.87, "strain_along_growth_axis_percent": -1.28, "mean_tensile_stress_in_plane_GPa": 1.0, "mean_bond_lengths_A": {"Cd–S": 2.531, "Hg–S": 2.551, "Zn–S": 2.349}, "band_gap_eV": {"HSE06": 1.9, "HSE06 with spin–orbit coupling": 1.894}, "HSE06_valleys_above_conduction_edge_eV": {"Γ": [0.0], "L": [1.56, 1.47, 1.78, 1.58], "X": [2.27, 2.27, 2.12], "Δ": [2.36, 2.35, 2.26]}, "splitting_of_top_two_valence_bands_from_its_parents_under_this_strain_eV": 0.058, "small_cells_own_highest_level_above_the_valence_edge_eV": 0.053, "structure_before_relaxing": {"cell_A": [[7.99, 0.0, 0.0], [0.0, 11.3, 0.0], [0.0, 0.0, 7.88]], "symbols": ["Hg", "S", "Zn", "S", "Zn", "S", "Hg", "S", "Zn", "S", "Hg", "S", "Zn", "S", "Cd", "S", "Hg", "S", "Zn", "S", "Hg", "S", "Zn", "S", "Cd", "S", "Zn", "S", "Zn", "S", "Zn", "S"], "positions_A": [[0.0, 0.0, 0.985], [0.0, 1.412, 2.955], [1.998, 2.825, 2.955], [1.998, 4.238, 0.985], [0.0, 0.0, 4.925], [0.0, 1.412, 6.895], [1.998, 2.825, 6.895], [1.998, 4.238, 4.925], [0.0, 5.65, 0.985], [0.0, 7.062, 2.955], [1.998, 8.475, 2.955], [1.998, 9.888, 0.985], [0.0, 5.65, 4.925], [0.0, 7.062, 6.895], [1.998, 8.475, 6.895], [1.998, 9.888, 4.925], [3.995, 0.0, 0.985], [3.995, 1.412, 2.955], [5.993, 2.825, 2.955], [5.993, 4.238, 0.985], [3.995, 0.0, 4.925], [3.995, 1.412, 6.895], [5.993, 2.825, 6.895], [5.993, 4.238, 4.925], [3.995, 5.65, 0.985], [3.995, 7.062, 2.955], [5.993, 8.475, 2.955], [5.993, 9.888, 0.985], [3.995, 5.65, 4.925], [3.995, 7.062, 6.895], [5.993, 8.475, 6.895], [5.993, 9.888, 4.925]]}, "structure_after_relaxing": {"cell_A": [[7.99, 0.0, 0.0], [0.0, 11.3, 0.0], [0.0, 0.0, 7.819]], "symbols": ["Hg", "S", "Zn", "S", "Zn", "S", "Hg", "S", "Zn", "S", "Hg", "S", "Zn", "S", "Cd", "S", "Hg", "S", "Zn", "S", "Hg", "S", "Zn", "S", "Cd", "S", "Zn", "S", "Zn", "S", "Zn", "S"], "positions_A": [[-0.05, 0.063, 1.04], [-0.014, 1.576, 3.082], [1.958, 2.925, 2.975], [1.864, 4.299, 1.088], [-0.059, 0.037, 4.86], [-0.163, 1.435, 6.716], [1.942, 2.86, 6.788], [2.003, 4.44, 4.771], [-0.073, 5.596, 0.986], [-0.161, 6.909, 2.934], [1.934, 8.327, 2.979], [2.012, 9.888, 0.975], [-0.057, 5.599, 4.879], [-0.113, 6.904, 6.84], [1.951, 8.38, 6.787], [1.864, 10.041, 4.885], [4.108, 0.017, 1.038], [3.991, 1.71, 2.95], [6.017, 2.894, 2.97], [6.11, 4.128, 0.973], [4.095, -0.039, 4.848], [4.125, 1.574, 6.838], [6.018, 2.896, 6.803], [5.995, 4.259, 4.89], [4.042, 5.592, 0.973], [4.132, 7.052, 3.042], [6.028, 8.4, 2.963], [6.023, 9.632, 0.978], [4.066, 5.617, 4.868], [4.105, 7.044, 6.715], [6.034, 8.372, 6.803], [6.157, 9.772, 4.873]]}}, "second_layer": {"material": "Al0.25Ga0.75As0.4375P0.5Sb0.0625", "cell": "one special quasirandom structure of 32 atoms", "unstrained_a_by_Vegards_law_A": 5.578, "mean_strain_in_plane_percent": 1.29, "strain_along_growth_axis_percent": -0.65, "mean_tensile_stress_in_plane_GPa": 2.3, "mean_bond_lengths_A": {"Al–As": 2.462, "Al–P": 2.383, "Al–Sb": 2.594, "Ga–As": 2.46, "Ga–P": 2.391, "Ga–Sb": 2.576}, "band_gap_eV": {"HSE06": 1.893, "HSE06 with spin–orbit coupling": 1.837}, "HSE06_valleys_above_conduction_edge_eV": {"Γ": [0.0], "L": [0.04, 0.0, 0.24, 0.19], "X": [0.04, 0.04, 0.04], "Δ": [0.05, 0.05, 0.07]}, "splitting_of_top_two_valence_bands_from_its_parents_under_this_strain_eV": 0.107, "small_cells_own_highest_level_above_the_valence_edge_eV": 0.005, "structure_before_relaxing": {"cell_A": [[7.99, 0.0, 0.0], [0.0, 11.3, 0.0], [0.0, 0.0, 7.828]], "symbols": ["Al", "P", "Ga", "As", "Ga", "As", "Ga", "As", "Ga", "As", "Al", "As", "Ga", "As", "Ga", "P", "Al", "P", "Ga", "Sb", "Ga", "P", "Ga", "P", "Al", "P", "Ga", "P", "Ga", "As", "Ga", "P"], "positions_A": [[0.0, 0.0, 0.978], [0.0, 1.412, 2.936], [1.998, 2.825, 2.936], [1.998, 4.238, 0.978], [0.0, 0.0, 4.893], [0.0, 1.412, 6.85], [1.998, 2.825, 6.85], [1.998, 4.238, 4.893], [0.0, 5.65, 0.978], [0.0, 7.062, 2.936], [1.998, 8.475, 2.936], [1.998, 9.888, 0.978], [0.0, 5.65, 4.893], [0.0, 7.062, 6.85], [1.998, 8.475, 6.85], [1.998, 9.888, 4.893], [3.995, 0.0, 0.978], [3.995, 1.412, 2.936], [5.993, 2.825, 2.936], [5.993, 4.238, 0.978], [3.995, 0.0, 4.893], [3.995, 1.412, 6.85], [5.993, 2.825, 6.85], [5.993, 4.238, 4.893], [3.995, 5.65, 0.978], [3.995, 7.062, 2.936], [5.993, 8.475, 2.936], [5.993, 9.888, 0.978], [3.995, 5.65, 4.893], [3.995, 7.062, 6.85], [5.993, 8.475, 6.85], [5.993, 9.888, 4.893]]}, "structure_after_relaxing": {"cell_A": [[7.99, 0.0, 0.0], [0.0, 11.3, 0.0], [0.0, 0.0, 7.837]], "symbols": ["Al", "P", "Ga", "As", "Ga", "As", "Ga", "As", "Ga", "As", "Al", "As", "Ga", "As", "Ga", "P", "Al", "P", "Ga", "Sb", "Ga", "P", "Ga", "P", "Al", "P", "Ga", "P", "Ga", "As", "Ga", "P"], "positions_A": [[-0.052, -0.015, 1.029], [-0.002, 1.367, 2.967], [1.999, 2.722, 2.95], [2.022, 4.217, 0.997], [0.01, -0.067, 4.852], [-0.004, 1.373, 6.833], [2.049, 2.768, 6.849], [2.009, 4.221, 4.884], [0.088, 5.715, 0.981], [0.002, 7.116, 2.976], [2.046, 8.496, 3.006], [2.011, 9.921, 0.995], [-0.055, 5.588, 4.896], [0.002, 7.115, 6.824], [1.999, 8.545, 6.786], [2.011, 9.928, 4.88], [4.045, 0.031, 0.98], [3.999, 1.368, 2.965], [5.994, 2.696, 3.059], [5.977, 4.228, 0.986], [3.987, -0.024, 4.896], [4.0, 1.369, 6.828], [5.941, 2.744, 6.72], [5.976, 4.207, 4.875], [3.9, 5.782, 1.037], [3.993, 7.123, 2.982], [5.946, 8.518, 2.947], [5.977, 9.916, 0.995], [4.044, 5.636, 4.851], [3.994, 7.118, 6.826], [5.992, 8.563, 6.853], [5.982, 9.917, 4.886]]}}, "superlattice_before_relaxing": {"cell_A": [[7.99, 0.0, 0.0], [0.0, 11.3, 0.0], [0.0, 0.0, 31.313]], "symbols": ["Hg", "S", "Zn", "S", "Zn", "S", "Hg", "S", "Zn", "S", "Hg", "S", "Zn", "S", "Cd", "S", "Hg", "S", "Zn", "S", "Hg", "S", "Zn", "S", "Cd", "S", "Zn", "S", "Zn", "S", "Zn", "S", "Hg", "S", "Zn", "S", "Zn", "S", "Hg", "S", "Zn", "S", "Hg", "S", "Zn", "S", "Cd", "S", "Hg", "S", "Zn", "S", "Hg", "S", "Zn", "S", "Cd", "S", "Zn", "S", "Zn", "S", "Zn", "S", "Al", "P", "Ga", "As", "Ga", "As", "Ga", "As", "Ga", "As", "Al", "As", "Ga", "As", "Ga", "P", "Al", "P", "Ga", "Sb", "Ga", "P", "Ga", "P", "Al", "P", "Ga", "P", "Ga", "As", "Ga", "P", "Al", "P", "Ga", "As", "Ga", "As", "Ga", "As", "Ga", "As", "Al", "As", "Ga", "As", "Ga", "P", "Al", "P", "Ga", "Sb", "Ga", "P", "Ga", "P", "Al", "P", "Ga", "P", "Ga", "As", "Ga", "P"], "positions_A": [[7.94, 0.063, 1.04], [7.977, 1.576, 3.082], [1.958, 2.925, 2.975], [1.864, 4.299, 1.088], [7.931, 0.037, 4.86], [7.827, 1.435, 6.716], [1.942, 2.86, 6.788], [2.003, 4.44, 4.771], [7.917, 5.596, 0.986], [7.83, 6.909, 2.934], [1.934, 8.327, 2.979], [2.012, 9.888, 0.975], [7.933, 5.599, 4.879], [7.878, 6.904, 6.84], [1.951, 8.38, 6.787], [1.864, 10.041, 4.885], [4.108, 0.017, 1.038], [3.991, 1.71, 2.95], [6.017, 2.894, 2.97], [6.11, 4.128, 0.973], [4.095, 11.261, 4.848], [4.125, 1.574, 6.838], [6.018, 2.896, 6.803], [5.995, 4.259, 4.89], [4.042, 5.592, 0.973], [4.132, 7.052, 3.042], [6.028, 8.4, 2.963], [6.023, 9.632, 0.978], [4.066, 5.617, 4.868], [4.105, 7.044, 6.715], [6.034, 8.372, 6.803], [6.157, 9.772, 4.873], [7.94, 0.063, 8.86], [7.977, 1.576, 10.901], [1.958, 2.925, 10.794], [1.864, 4.299, 8.907], [7.931, 0.037, 12.679], [7.827, 1.435, 14.535], [1.942, 2.86, 14.607], [2.003, 4.44, 12.59], [7.917, 5.596, 8.805], [7.83, 6.909, 10.753], [1.934, 8.327, 10.799], [2.012, 9.888, 8.794], [7.933, 5.599, 12.698], [7.878, 6.904, 14.66], [1.951, 8.38, 14.606], [1.864, 10.041, 12.704], [4.108, 0.017, 8.857], [3.991, 1.71, 10.769], [6.017, 2.894, 10.79], [6.11, 4.128, 8.793], [4.095, 11.261, 12.667], [4.125, 1.574, 14.658], [6.018, 2.896, 14.622], [5.995, 4.259, 12.709], [4.042, 5.592, 8.792], [4.132, 7.052, 10.861], [6.028, 8.4, 10.782], [6.023, 9.632, 8.797], [4.066, 5.617, 12.687], [4.105, 7.044, 14.534], [6.034, 8.372, 14.622], [6.157, 9.772, 12.692], [7.939, 11.285, 16.668], [7.988, 1.367, 18.606], [1.999, 2.722, 18.589], [2.022, 4.217, 16.635], [0.01, 11.233, 20.491], [7.986, 1.373, 22.471], [2.049, 2.768, 22.487], [2.009, 4.221, 20.523], [0.088, 5.715, 16.62], [0.002, 7.116, 18.615], [2.046, 8.496, 18.645], [2.011, 9.921, 16.634], [7.935, 5.588, 20.535], [0.002, 7.115, 22.462], [1.999, 8.545, 22.424], [2.011, 9.928, 20.518], [4.045, 0.031, 16.618], [3.999, 1.368, 18.604], [5.994, 2.696, 18.698], [5.977, 4.228, 16.625], [3.987, 11.276, 20.534], [4.0, 1.369, 22.467], [5.941, 2.744, 22.359], [5.976, 4.207, 20.514], [3.9, 5.782, 16.676], [3.993, 7.123, 18.621], [5.946, 8.518, 18.585], [5.977, 9.916, 16.634], [4.044, 5.636, 20.49], [3.994, 7.118, 22.465], [5.992, 8.563, 22.492], [5.982, 9.917, 20.524], [7.939, 11.285, 24.505], [7.988, 1.367, 26.443], [1.999, 2.722, 26.426], [2.022, 4.217, 24.472], [0.01, 11.233, 28.328], [7.986, 1.373, 30.308], [2.049, 2.768, 30.324], [2.009, 4.221, 28.36], [0.088, 5.715, 24.457], [0.002, 7.116, 26.452], [2.046, 8.496, 26.482], [2.011, 9.921, 24.471], [7.935, 5.588, 28.372], [0.002, 7.115, 30.299], [1.999, 8.545, 30.261], [2.011, 9.928, 28.355], [4.045, 0.031, 24.455], [3.999, 1.368, 26.441], [5.994, 2.696, 26.535], [5.977, 4.228, 24.462], [3.987, 11.276, 28.371], [4.0, 1.369, 30.304], [5.941, 2.744, 30.196], [5.976, 4.207, 28.351], [3.9, 5.782, 24.513], [3.993, 7.123, 26.458], [5.946, 8.518, 26.422], [5.977, 9.916, 24.471], [4.044, 5.636, 28.327], [3.994, 7.118, 30.302], [5.992, 8.563, 30.329], [5.982, 9.917, 28.361]]}, "superlattice_after_relaxing": {"cell_A": [[7.99, 0.0, 0.0], [0.0, 11.3, 0.0], [0.0, 0.0, 31.313]], "symbols": ["Hg", "S", "Zn", "S", "Zn", "S", "Hg", "S", "Zn", "S", "Hg", "S", "Zn", "S", "Cd", "S", "Hg", "S", "Zn", "S", "Hg", "S", "Zn", "S", "Cd", "S", "Zn", "S", "Zn", "S", "Zn", "S", "Hg", "S", "Zn", "S", "Zn", "S", "Hg", "S", "Zn", "S", "Hg", "S", "Zn", "S", "Cd", "S", "Hg", "S", "Zn", "S", "Hg", "S", "Zn", "S", "Cd", "S", "Zn", "S", "Zn", "S", "Zn", "S", "Al", "P", "Ga", "As", "Ga", "As", "Ga", "As", "Ga", "As", "Al", "As", "Ga", "As", "Ga", "P", "Al", "P", "Ga", "Sb", "Ga", "P", "Ga", "P", "Al", "P", "Ga", "P", "Ga", "As", "Ga", "P", "Al", "P", "Ga", "As", "Ga", "As", "Ga", "As", "Ga", "As", "Al", "As", "Ga", "As", "Ga", "P", "Al", "P", "Ga", "Sb", "Ga", "P", "Ga", "P", "Al", "P", "Ga", "P", "Ga", "As", "Ga", "P"], "positions_A": [[7.953, 0.074, 0.902], [7.979, 1.427, 3.11], [1.965, 2.746, 2.98], [1.881, 4.08, 1.002], [7.936, -0.113, 4.872], [7.835, 1.274, 6.743], [1.948, 2.71, 6.765], [2.003, 4.297, 4.748], [7.959, 5.528, 0.951], [7.836, 6.76, 2.953], [1.939, 8.187, 2.888], [2.016, 9.757, 0.888], [7.933, 5.461, 4.899], [7.883, 6.765, 6.852], [1.956, 8.251, 6.746], [1.865, 9.881, 4.825], [4.059, 0.091, 0.77], [3.992, 1.543, 2.938], [6.015, 2.726, 2.986], [6.088, 4.052, 0.997], [4.096, 11.104, 4.821], [4.126, 1.411, 6.83], [6.02, 2.735, 6.79], [5.996, 4.113, 4.892], [3.998, 5.559, 0.948], [4.132, 6.91, 3.085], [6.027, 8.258, 2.963], [5.982, 9.644, 1.059], [4.067, 5.474, 4.905], [4.104, 6.894, 6.756], [6.032, 8.232, 6.815], [6.161, 9.619, 4.886], [7.95, -0.083, 8.903], [7.974, 1.445, 10.945], [1.959, 2.796, 10.813], [1.865, 4.14, 8.905], [7.955, -0.113, 12.701], [7.895, 1.223, 14.645], [1.949, 2.896, 14.808], [2.002, 4.292, 12.616], [7.92, 5.439, 8.797], [7.819, 6.744, 10.753], [1.931, 8.137, 10.748], [2.017, 9.736, 8.776], [7.941, 5.474, 12.727], [7.893, 6.954, 14.601], [1.966, 8.478, 14.725], [1.863, 9.879, 12.629], [4.103, -0.11, 8.871], [3.992, 1.574, 10.799], [6.018, 2.768, 10.763], [6.104, 3.981, 8.771], [4.07, 11.098, 12.658], [4.091, 1.325, 14.752], [6.015, 2.662, 14.548], [5.998, 4.104, 12.692], [4.036, 5.455, 8.844], [4.139, 6.893, 10.937], [6.029, 8.25, 10.788], [6.016, 9.49, 8.814], [4.06, 5.472, 12.781], [4.098, 7.008, 14.634], [6.036, 8.48, 14.746], [6.156, 9.659, 12.672], [7.913, 11.361, 16.648], [7.978, 1.499, 18.561], [2.002, 2.84, 18.622], [2.022, 4.468, 16.778], [0.015, 11.368, 20.461], [7.989, 1.51, 22.443], [2.05, 2.903, 22.505], [2.011, 4.349, 20.546], [0.004, 5.794, 16.659], [-0.008, 7.266, 18.6], [2.052, 8.632, 18.665], [2.012, 10.092, 16.728], [7.938, 5.72, 20.518], [0.002, 7.241, 22.455], [1.997, 8.673, 22.442], [2.011, 10.051, 20.545], [4.086, 0.085, 16.673], [4.013, 1.495, 18.608], [5.994, 2.839, 18.709], [5.97, 4.241, 16.557], [3.983, 11.408, 20.537], [3.998, 1.508, 22.462], [5.942, 2.881, 22.373], [5.977, 4.346, 20.525], [3.985, 5.897, 16.641], [4.009, 7.259, 18.582], [5.947, 8.667, 18.608], [5.99, 9.954, 16.612], [4.045, 5.768, 20.458], [3.995, 7.248, 22.436], [5.994, 8.692, 22.492], [5.983, 10.06, 20.538], [7.937, 11.418, 24.467], [7.986, 1.487, 26.407], [1.998, 2.841, 26.439], [2.021, 4.35, 24.49], [0.002, 11.342, 28.276], [7.969, 1.563, 30.172], [2.014, 2.903, 30.284], [2.007, 4.381, 28.346], [0.087, 5.846, 24.457], [0.003, 7.266, 26.442], [2.045, 8.646, 26.488], [2.01, 10.06, 24.477], [7.934, 5.743, 28.357], [-0.009, 7.093, 30.381], [1.973, 8.533, 30.238], [2.005, 10.039, 28.402], [4.046, 0.161, 24.432], [3.999, 1.486, 26.413], [5.992, 2.813, 26.572], [5.975, 4.355, 24.494], [3.99, 11.404, 28.34], [4.0, 1.613, 30.176], [5.958, 2.942, 30.25], [5.976, 4.371, 28.376], [3.9, 5.916, 24.482], [3.989, 7.273, 26.408], [5.944, 8.661, 26.424], [5.977, 10.051, 24.468], [4.044, 5.788, 28.261], [3.996, 7.175, 30.248], [6.008, 8.537, 30.288], [5.982, 10.03, 28.399]]}, "run_times": ["r²SCAN+rVV10 relaxation of a strained layer in VASP, 2 runs (32 atoms): 991 to 3,116 s each on 16 vCPUs (AMD EPYC).", "r²SCAN and HSE06 levels of a strained layer in VASP, 2 runs (32 atoms): 1,502 to 1,882 s each on 16 vCPUs (AMD EPYC, Intel Xeon).", "r²SCAN levels of a strained layer, without and with spin–orbit coupling, in VASP, 2 runs (32 atoms): 600 to 827 s each on 16 vCPUs (AMD EPYC).", "r²SCAN relaxation of the superlattice in VASP (128 atoms): 2,036 s on 60 vCPUs (Intel Xeon)."]}